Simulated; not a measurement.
{"formula": "Li2HfTeO6", "space_group": "R3", "property": "band gap", "method": {"name": "HSE06, without phonons or spin–orbit coupling, but for the values that name the coupling", "program": "dft", "known_error": "In our tests on crystals other than halides to which it gave 4 to 6 eV, HSE06 missed 14 measured band gaps by 0.4 eV on average, nearly always too narrow, and 28 edges of absorption by as much, either way."}, "notes": ["HSE06's band edges were sought on its k-mesh, at points where the ground state's bands lie at or near their edges, and where its own levels pointed to a narrower gap. So a place that symmetry doesn't fix is usually taken from those bands, and is only rough.", "The change that spin–orbit coupling makes to the gap is from HSE06 made self-consistent with it.", "Coordinates of k are in the reciprocal axes of the conventional cell."], "values": {"band_gap_eV": 5.11, "gap_type": "indirect", "valence_top_at": "near k = (0.25, 0.09, 0.31)", "conduction_bottom_at": "zone-boundary point k = (0, 0.5, 1)", "least_direct_gap_eV": 5.49, "least_direct_gap_at": "zone-boundary point k = (0, 0.5, 1)", "band_gap_with_spin_orbit_eV": 5.11, "least_direct_gap_with_spin_orbit_eV": 5.5}, "measured": ["Measured: band gap 3.98 eV (powder)."], "structure": {"cell": {"a": 5.154, "c": 13.817}, "sites": [["Li", "3a", 0, 0, 0], ["Li", "3a", 0, 0, 0.4906], ["Hf", "3a", 0, 0, 0.2147], ["Te", "3a", 0, 0, 0.7109], ["O", "9b", 0.0045, 0.3751, 0.4521], ["O", "9b", 0.0482, 0.689, 0.292]], "relaxed_in": "r²SCAN", "starting_structure": "a calculated one, made by putting other elements into a structure from the Materials Project or the Crystallography Open Database and relaxing it with the learned potential PET-OMat"}, "ground_state": {"method": "r²SCAN", "program": "dft", "energy_above_hull_meV_per_atom": 0, "band_gap_eV": 3.96, "band_gap_with_spin_orbit_eV": 3.96, "magnetic_order": "none"}, "run_times": {"this_property": ["HSE06 single point with band energies, 2 runs (10 atoms): 10 s (4×4×4 k-mesh, bands at 1 k-point) and 15 s (50 k-points, bands at 2 k-points) on 16 vCPUs.", "HSE06+SOC single point with band energies (10 atoms, 50 k-points, bands at 2 k-points): 66 s on 16 vCPUs (AMD EPYC).", "Together these used 24 vCPU-minutes."]}}